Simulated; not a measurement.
{"formula": "NiPdAs", "space_group": "P-62m", "property": "surface energy and work function", "of": {"face": "(1 1 -2 1)", "terminations": ["NiAs, with Pd at 0.42 Å beneath it as cut", "2 As, with 2 Pd at 0.21 Å beneath it as cut"]}, "method": {"name": "r²SCAN on a slab", "program": "dft", "known_error": "In our r²SCAN tests, work functions were 0.2 eV too low on average and up to 0.7 (37 faces of 16 crystals), and five elements' mean surface energies within 21% of measurement; compounds' are untested."}, "notes": ["The slab has no spin, so any moment that Ni would take up at the face is left out.", "The surface stress is rough: in our test on one face of a metal, it went from 0.8 to 1.9 N/m with the mesh and the thickness.", "The cut breaks 17.3 Ni–Pd (2.81 to 2.91 Å), 13.5 Pd–As (2.54 to 2.65 Å), 9.6 Ni–As (2.36 to 2.43 Å), 7.7 Pd–Pd (3.23 Å) and 3.8 Ni–Ni (2.67 Å) bonds per nm², for the two new faces together.", "The slab's two sides differ, so its energy and stress are their means, and any pair of numbers is in the order of the terminations.", "The slab is bare and stoichiometric. A learned potential (PET-OMat) chose its cut and starting positions, from which r²SCAN relaxed it, with its middle held. A reconstruction may have been missed, and no other thickness was tried.", "The remaining notes are on the crystal's structure and ground state.", "A real form can lie above another if it is made at high pressure or temperature. DFT can also misrank two forms, as r²SCAN puts rutile above anatase, and hcp Co above bcc."], "caution": "The crystal's structure or ground state is in some doubt; see the notes after the results.", "structure": {"cell": {"a": 6.176, "c": 3.753}, "sites": [["Ni", "3f", 0.2492, 0, 0], ["Pd", "3g", 0.5884, 0, 0.5], ["As", "1b", 0, 0, 0.5], ["As", "2c", "1/3", "2/3", 0]], "relaxed_in": "r²SCAN", "starting_structure": "a calculated one from the Materials Project", "slab": {"atoms": 45, "thickness_A": 11.9, "surface_cell": {"a": 7.23, "b": 7.23, "gamma": 95.5}}}, "values": {"mean_surface_energy_J_per_m2": 0.85, "work_function_eV": [4.91, 4.87], "mean_tensile_surface_stress_averaged_over_directions_N_per_m": 2.4, "outer_atoms_move_out_from_slab_middle_A": [{"Ni": -0.34, "As": -0.04}, {"As": 0.0}]}, "ground_state": {"method": "r²SCAN", "program": "dft", "energy_above_hull_meV_per_atom": 27, "magnetic_order": "none"}, "notes_on_the_results": {"notes": ["The remaining notes are on the crystal's structure and ground state.", "The crystal lies 27 meV per atom above another structure of this formula, one built by analogy with a form of NiPdTe, in space group Pnma."]}, "run_times": {"this_property": ["The learned potential PET-OMat, first guess at the structure, which DFT may not use (9 atoms): 7 s on 4 vCPUs (Intel Xeon).", "The learned potential PET-OMat, screening and relaxations of candidate slabs, 3 runs (at most 112 atoms): from 34 s (1 face) to 4.6 min (11 faces) on 16 vCPUs (AMD EPYC), summing to 6.2 min.", "r²SCAN relaxation in a fixed cell (45 atoms, 25 k-points, cell with vacuum, 4 steps): 75 s on 16 vCPUs (AMD EPYC).", "r²SCAN single point (45 atoms, 64 k-points, cell with vacuum): 2.0 min on 16 vCPUs (AMD EPYC).", "r²SCAN single point (9 atoms, 1,792 k-points): 2.2 min on 4 vCPUs (Intel Xeon 6975P-C).", "r²SCAN relaxation in a fixed cell, 2 runs (27 atoms, cell with vacuum): 25 s (36 k-points, 5 steps) and 53 s (60 k-points, 4 steps) on 16 vCPUs (AMD EPYC).", "r²SCAN single point, 2 runs (27 atoms, cell with vacuum): 25 s (81 k-points) and 48 s (135 k-points) on 16 vCPUs (AMD EPYC).", "r²SCAN single point, 2 runs (9 atoms): 27 s (1,458 k-points) and 96 s (1,755 k-points) on 4 vCPUs (AMD EPYC).", "Together these used 3.5 vCPU-hours.", "These runs were for 3 cuts of its faces together."]}}